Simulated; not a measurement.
{"formula": "Ba5Sb3", "space_group": "P6_3/mcm", "property": "electric field gradients and quadrupole couplings", "method": {"name": "r²SCAN+rVV10", "program": "dft", "known_error": "In our tests on 74 crystals, none a known magnet or with a U, 83 quadrupole couplings lay typically 10% from the measured ones, but small ones can be far off, and in four salts with nearly degenerate d orbitals Fe's Mössbauer splittings were mostly 1.6 to 3 times too large."}, "notes": ["The gradients are for atoms at rest. Vzz is the tensor's principal value of largest size. A coupling is the size of eQVzz/h, for the isotope's tabulated quadrupole moment Q (Stone, IAEA, INDC(NDS)-0833, 2021). A site's number counts its element's sites in the structure's order.", "Spin–orbit coupling is left out, which can move the gradients at and beside Sb. In our tests it moved some heavy elements' by next to nothing, and Bi's in Bi₂Se₃ by over half.", "The gradients are those of the magnetic state, whose order, uneven filling of the orbitals or slight distortion can give a site a gradient or an asymmetry that the structure's symmetry forbids. Where it makes a site's atoms differ, the largest is given. An NQR line leaves out the hyperfine field of that order, which would split it.", "The remaining notes are on the crystal's structure and ground state.", "r²SCAN+rVV10 can choose the wrong magnetic order, or give one to a crystal that really has none."], "caution": "The crystal's structure or ground state is in some doubt; see the notes after the results.", "values": {"sites": {"Ba1": {"Vzz_1e21_V_per_m2": 4.61, "asymmetry": 0.0, "isotope": "137Ba", "quadrupole_coupling_size_MHz": 26.3, "highest_NQR_line_MHz": 13.1}, "Ba2": {"Vzz_1e21_V_per_m2": -8.68, "asymmetry": 0.42, "isotope": "137Ba", "quadrupole_coupling_size_MHz": 49.5, "highest_NQR_line_MHz": 25.5}, "Sb": {"Vzz_1e21_V_per_m2": 7.0, "asymmetry": 0.39, "Vzz_axis": "along c", "isotope": "121Sb", "quadrupole_coupling_size_MHz": 91.9, "highest_NQR_line_MHz": 26.8}}}, "structure": {"cell": {"a": 10.052, "c": 7.751}, "sites": [["Ba", "4d", "1/3", "2/3", 0], ["Ba", "6g", 0.2559, 0, 0.25], ["Sb", "6g", 0.6096, 0, 0.25]], "relaxed_in": "r²SCAN+rVV10", "starting_structure": "a calculated one from the Materials Project"}, "ground_state": {"method": "r²SCAN+rVV10", "program": "dft", "energy_above_hull_meV_per_atom": 0, "magnetic_order": "ferromagnetic", "kind_of_order_is_decided_in_this_method": false}, "notes_on_the_results": {"notes": ["By Löwdin's projections, Sb's p orbital along the axis of Vzz holds 1.31 electrons, and the two across it 1.33 each on average. These counts move charge from anions to cations, so they compare only between sites with like neighbours, and to about 0.03 electron. In our tests an imbalance of under 0.2 electron followed the gradient poorly.", "The remaining notes are on the crystal's structure and ground state.", "The magnetic order is undecided, since a rougher run with opposed spins, which are slight within the atomic spheres, ended near or below parallel spins and wasn't followed up.", "In r²SCAN+rVV10, a gap as narrow as this crystal's is often half the real one, or less."]}, "run_times": {"this_property": ["r²SCAN+rVV10 single point with electric field gradients (16 atoms, 80 k-points, spin-polarised): 38 s on 16 vCPUs (AMD EPYC).", "r²SCAN+rVV10 single point (16 atoms, 80 k-points, spin-polarised): 34 s on 16 vCPUs (AMD EPYC).", "Together these used 19 vCPU-minutes."]}}